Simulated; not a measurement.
{"formula": "Ba2Zn6GaAl", "space_group": "C2/m", "property": "Bader charges", "method": {"name": "r²SCAN, with Bader's analysis of the density", "program": "our DFT code", "known_error": "In our tests on over 100 crystals, our DFT code's and VASP's mean charges of an element differed by 0.01 e in the median, and by about 0.3 e at most, in perchlorates, where our DFT code's match a calculation with all the electrons."}, "notes": ["Sites are numbered by element in the order of the structure's list, and are given only where an element's atoms differ by 0.05 e or more.", "A Bader charge is not an oxidation state: in a salt it's usually smaller, and in an alloy it also counts how the atoms share the space.", "Our own script averages the atoms' charges, and gives any maximum of the density on a bond between two like atoms of a non-metal or metalloid to those atoms.", "Electrons between the atoms, as in an electride, count as an atom's unless the density has a maximum there."], "values": {"mean_charges_e": {"Ba": 1.21, "Zn": -0.41, "Ga": -0.44, "Al": 0.52}, "charges_of_unlike_sites_e": {"Zn1": -0.29, "Zn2": -0.48}, "mean_basin_volumes_Å3": {"Ba": 29.0, "Zn": 20.9, "Ga": 24.6, "Al": 19.6}}, "structure": {"cell": {"a": 13.027, "b": 5.42, "c": 8.613, "beta": 131.55}, "sites": [["Ba", "4i", 0.2531, 0, 0.8196], ["Zn", "4i", 0.2524, 0, 0.4142], ["Zn", "8j", 0.0394, 0.246, 0.2896], ["Ga", "2a", 0, 0, 0], ["Al", "2d", 0, 0.5, 0.5]], "relaxed_in": "r²SCAN", "starting_structure": "a calculated one from the Alexandria database"}, "ground_state": {"method": "r²SCAN", "program": "our DFT code", "energy_above_hull_meV_per_atom": 91, "magnetic_order": "none"}, "run_times": {"this_property": ["Our DFT code, r²SCAN single point with Bader charges (10 atoms, 400 k-points): 16 s on 16 vCPUs (AMD EPYC)."]}}